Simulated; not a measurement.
{"formula": "Ti3CO2", "space_group": "Fddd", "property": "surface energy and work function", "of": {"face": "(0 1 0)", "termination": "Ti, with TiCO2 at 0.09 Å beneath it as cut"}, "method": {"name": "r²SCAN on a slab", "program": "dft", "known_error": "In our r²SCAN tests, work functions were 0.2 eV too low on average and up to 0.7 (37 faces of 16 crystals), and five elements' mean surface energies within 21% of measurement; compounds' are untested."}, "notes": ["The surface stress is rough: in our test on one face of a metal, it went from 0.8 to 1.9 N/m with the mesh and the thickness.", "The cut breaks 14.4 Ti–O (2.15 to 2.24 Å), 7.2 Ti–C (2.06 Å) and 3.6 Ti–Ti (2.78 Å) bonds per nm², for the two new faces together.", "The slab is bare and stoichiometric. A learned potential (PET-OMat) chose its cut and starting positions, from which r²SCAN relaxed it. A reconstruction may have been missed, and no other thickness was tried."], "values": {"surface_energy_J_per_m2": 1.48, "work_function_eV": 2.5, "tensile_surface_stress_averaged_over_directions_N_per_m": 4.0, "outer_atoms_move_out_from_slab_middle_A": {"Ti": -0.24}}, "structure": {"origin_choice": 2, "cell": {"a": 6.103, "b": 8.594, "c": 18.168}, "sites": [["Ti", "16e", 0.3524, 0.125, 0.125], ["Ti", "32h", 0.114, 0.3645, 0.2117], ["C", "16g", 0.125, 0.125, 0.0414], ["O", "16g", 0.125, 0.125, 0.376], ["O", "16g", 0.125, 0.125, 0.5431]], "relaxed_in": "r²SCAN", "starting_structure": "a calculated one from the Alexandria database", "slab": {"atoms": 72, "thickness_A": 12.9, "surface_cell": {"a": 6.1, "b": 9.58, "gamma": 108.6}}}, "ground_state": {"method": "r²SCAN", "program": "dft", "energy_above_hull_meV_per_atom": 51, "magnetic_order": "none"}, "run_times": {"this_property": ["The learned potential PET-OMat, first guess at the structure, which DFT may not use (24 atoms): 10 s on 4 vCPUs (AMD EPYC).", "The learned potential PET-OMat, screening and relaxations of candidate slabs, 4 runs: from 54 s (at most 112 atoms, 1 face) to 2.4 min (at most 112 atoms, 10 faces) on 16 vCPUs (AMD EPYC), summing to 6.7 min.", "r²SCAN relaxation in a fixed cell (72 atoms, 24 k-points, cell with vacuum, 7 steps): 75 s on 16 vCPUs (AMD EPYC).", "r²SCAN single point (72 atoms, 54 k-points, cell with vacuum): 75 s on 16 vCPUs (AMD EPYC).", "r²SCAN single point (24 atoms, 864 k-points): 4 s on one H100 GPU.", "r²SCAN relaxation in a fixed cell, 3 runs (cell with vacuum): from 88 s (48 atoms, 49 k-points, 6 steps) to 3.3 min (72 atoms, 28 k-points, 7 steps) on 16 vCPUs (Intel Xeon), summing to 6.5 min.", "r²SCAN single point, 5 runs: from 56 s (24 atoms, 968 k-points) to 4.3 min (72 atoms, 66 k-points, cell with vacuum) on 16 vCPUs (Intel Xeon), summing to 12 min.", "Together these used 7.3 vCPU-hours and 4 s of an H100.", "These runs were for 4 cuts of its faces together."]}}